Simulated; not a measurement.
{"conductor": "CoSi2 (fluorite)", "grain_boundary": "asymmetric 43.1° boundary (3 -15 5)/(13 -9 3) (Σ37)", "series": ["Asymmetric high-angle grain boundaries in CoSi2 (fluorite)", "The asymmetric 43.1° boundary (3 -15 5)/(13 -9 3) (Σ37) in cubic conductors"], "method_of_the_energies": "Plane-wave PAW DFT in our DFT code, at 0 K, without vibrations or spin–orbit coupling. The periodic cell has 288 atoms, and two boundaries about 16 Å apart, which an inversion makes alike. r²SCAN relaxed its atoms (to 0.015 eV/Å, on a coarser mesh, and without the program's test for saddles) and its third vector. The energies are single points on a mesh of 18 k-points in the whole zone, in a single layer along the normal, with a Gaussian smearing of 0.15 eV extrapolated to none, and with the search for lower electronic states on. Those in PBEsol and RPBE are on r²SCAN's structures, scaled evenly to each method's own bulk volume. The plane waves fade out smoothly around 510 eV in r²SCAN, 450 eV in PBEsol and 450 eV in RPBE. The boundary's energy is the excess over the perfect crystal, on the same k-points in the plane, so that much of their error cancels.", "method_of_the_resistance": "Landauer transmission at zero bias between two semi-infinite perfect crystals, from plane-wave PAW DFT in our DFT code, in r²SCAN, PBEsol and LAK (the meta-GGA of Lebeda, Aschebrock and Kümmel), all on one structure. The junction's potential comes from a slab of 416 atoms, with about 15 Å or more of each crystal, k-points that span 38 Å or more, a Gaussian smearing of 0.1 eV and no search for lower electronic states. Each crystal's potential comes from a bulk run of its own. The plane waves fade out smoothly around 510 eV in r²SCAN, 390 eV in PBEsol and 570 eV in LAK. The conductance per area, G, is averaged over the electrons' energies at 300 K, with the atoms at rest, and is summed over 50 inequivalent k-points in r²SCAN, on a fixed mesh of 12×8. With G₁ and G₂ the perfect crystals' ballistic conductances, the specific resistance is 1/G − (1/G₁ + 1/G₂)/2, a formula that takes the arriving electrons' directions to be randomised. 1 fΩ m² is 10⁻¹⁵ Ω m². The junction is one boundary of the periodic cell, cut midway to the next on each side, and not relaxed again. The program's second, refined self-consistent run was left out.", "structure_found_by": "Learned potentials only proposed the structures. 4 independent searches, and one more from their best, made 8,458 trials on the learned PET-MAD-XS, many with annealing, that varied the grains' slide and the boundary's number of atoms, and exchanged unlike atoms, at the crystal's own composition. The learned PET-MAD ranked the best, and another learned potential annealed the lowest again. r²SCAN relaxed 24 candidates, and this is the lowest that ended soundly, as the relaxation's mesh ranked them. No larger repeat was tried, and the search kept the boundary to a layer about 10 Å thick.", "tests": "These tests began from our usual meshes, which have a single layer of k-points along the normal. We tested one randomly drawn high-angle boundary in each of nine conductors, in r²SCAN. Grains about 1.7 times as thick changed the energy by at most 3%. Outside MoSi2, they changed the resistance by 4% in Cu and by under 2% in the rest. In six, 18 Å of each crystal in place of 11, and a finer sum over k-points, each changed the resistance by under 1%. MoSi2's changed by 7% with a longer slab and by 2% with a finer sum. Searches twice as long, from other seeds, changed the energy by at most 1.9% for eight boundaries in elemental metals and eight in compounds, but two of their resistances by 5 and 9%. For one boundary each in CoAl, RhAl, IrAl, NiSi and NiSi2, 22 Å of each crystal in place of 15 changed the resistance by at most 0.4%, though a crystal's potential had strayed by up to 0.5 eV. On 15 ordered grain boundaries in 11 conductors, 25 Å of each crystal in the slab changed the resistance by at most 0.5%. As a second code, SIESTA with TBtrans repeated 21 of our smaller general boundaries and faults in PBEsol, on the same structures and by the same formula. Of those, 9 had guests, and all were drawn at random. Our DFT code's whole resistance differed from SIESTA's by a median 0.9%, and by at most 19%.", "lab_check": "We found no usable measurement of the resistance of a boundary or fault in such a compound. On elemental metals' clean boundaries this method missed its lab check, as in earlier studies, since real polycrystals resisted up to several times as much. These energies haven't been compared with measurements.", "geometry": {"chosen": "At random, from the boundaries with unlike planes on the two sides that fit a small periodic cell, are turned by over 15° and lie over 10° from a symmetric one, leaving out those near Σ3 to Σ11. It stands for a general boundary, but isn't a draw from a real film's.", "lower grain": {"plane": "(3 -15 5)", "along_x": "[0 -1 -3]"}, "upper grain": {"plane": "(13 -9 3)", "along_x": "[0 -1 -3]"}, "disorientation_deg": 43.1, "that_smallest_equivalent_rotation's_axis_from_the_boundary's_normal_deg": 90, "sigma": 37, "largest_strain_of_either_grain_in_the_plane_percent": 0.0, "r²SCAN_lattice_constants_A": [5.316, 5.316, 5.316]}, "energy_J_m2": {"r²SCAN": 1.24, "PBEsol": 1.1, "RPBE": 1.0}, "resistance": {"r²SCAN": {"specific_resistance_fOhm_m2": 2.92, "conductance_per_fOhm_m2": 0.2398, "perfect_crystal's_ballistic_conductance_per_fOhm_m2": {"lower grain": 0.799, "upper grain": 0.806}, "percent_of_channels_reflected": {"lower grain": 70.0, "upper grain": 70.2}, "percent_that_must_reflect_for_want_of_a_channel_at_the_same_wavevector_of_this_cell": {"lower grain": 4.0, "upper grain": 4.0}, "change_in_the_resistance_on_every_other_k_point_percent": 0.2}, "PBEsol": {"specific_resistance_fOhm_m2": 2.8, "conductance_per_fOhm_m2": 0.2476, "perfect_crystal's_ballistic_conductance_per_fOhm_m2": {"lower grain": 0.808, "upper grain": 0.811}, "percent_of_channels_reflected": {"lower grain": 69.4, "upper grain": 69.5}, "percent_that_must_reflect_for_want_of_a_channel_at_the_same_wavevector_of_this_cell": {"lower grain": 4.0, "upper grain": 4.0}, "change_in_the_resistance_on_every_other_k_point_percent": -0.1}, "LAK": {"specific_resistance_fOhm_m2": 3.06, "conductance_per_fOhm_m2": 0.2317, "perfect_crystal's_ballistic_conductance_per_fOhm_m2": {"lower grain": 0.793, "upper grain": 0.801}, "percent_of_channels_reflected": {"lower grain": 70.8, "upper grain": 71.1}, "percent_that_must_reflect_for_want_of_a_channel_at_the_same_wavevector_of_this_cell": {"lower grain": 4.0, "upper grain": 5.0}, "change_in_the_resistance_on_every_other_k_point_percent": 0.3}}, "its_range_across_methods_as_percent_of_their_mean": 8.8, "resistivity_that_one_such_boundary_across_a_line_every_10_nm_would_add_uOhm_cm": {"r²SCAN": 29.2, "PBEsol": 28.0, "LAK": 30.6}, "resistance_over_that_of_a_wall_that_scatters_every_electron_at_random": {"r²SCAN": 2.3, "PBEsol": 2.3, "LAK": 2.4}, "copper_by_the_same_methods": {"of": "the same boundary", "specific_resistance_fOhm_m2": {"r²SCAN": 0.206, "PBEsol": 0.205, "LAK": 0.211}, "this_one's_over_that": {"r²SCAN": 14, "PBEsol": 14, "LAK": 15}}, "another_form_of_this_boundary": {"about": "In r²SCAN, the highest form on which one of the searches ended, as the relaxation's mesh ranked them.", "energy_J_m2": 1.31, "specific_resistance_fOhm_m2": 2.56}, "the_boundary": {"about": "In r²SCAN, against the perfect crystal with as many atoms. An atom is disturbed if its dozen or so nearest neighbours lie, as a root mean square, over 0.23 Å from their places on either side, where one of the wrong element counts as missing.", "repeat's_area_A2": 113.7, "excess_volume_A3_per_A2": 0.08, "disturbed_atoms_per_nm2": 56.3, "thickness_of_their_layer_A": 7.6, "change_in_pairs_within_2.48_A_per_nm2": {"Si–Si": 8.8, "Si–Co": -14.1, "Co–Co": 0.0}, "shortest_distances_A": {"Si–Si": {"here": 2.37, "in_the_bulk": 2.66}, "Si–Co": {"here": 2.17, "in_the_bulk": 2.3}, "Co–Co": {"here": 2.52, "in_the_bulk": 3.76}}, "roomiest_hole's_distance_to_its_atoms_A": {"here": 2.36, "in_the_bulk": 2.3}}, "structure": {"repeat_in_the_plane_A": [[8.4046, 0.0, 0.0], [-0.8405, 13.5259, 0.0]], "lower_crystal": {"fills_the_heights_below_A": 0.0, "vectors_A": [[-8.4046, 0.0, 0.0], [0.8405, -13.5259, 0.0], [-2.5214, -2.7678, 0.3303]], "atoms_A": [["Co", 5.043, 8.147, -0.165], ["Si", 3.362, 9.609, -0.743], ["Si", 0.0, 12.534, -1.899]]}, "atoms_between_A": [["Co", 2.529, 5.356, 0.108], ["Si", 0.827, 9.481, 0.133], ["Si", 4.207, 1.275, 0.226], ["Si", 6.742, 6.694, 0.397], ["Co", 0.023, 2.593, 0.446], ["Si", 0.839, 12.084, 0.592], ["Si", 4.201, 3.892, 0.692], ["Co", 5.05, 13.372, 0.862], ["Si", 6.699, 9.329, 0.981], ["Si", 1.689, 1.117, 1.067], ["Co", 2.53, 10.65, 1.187], ["Si", 4.186, 6.535, 1.252], ["Si", 6.703, 11.901, 1.464], ["Si", 1.699, 3.732, 1.519], ["Co", 0.011, 7.836, 1.542], ["Co", 5.873, 5.052, 1.745], ["Si", 4.196, 9.161, 1.79], ["Si", 7.602, 0.976, 1.885], ["Si", 1.734, 6.349, 1.955], ["Co", 3.385, 2.271, 2.118], ["Si", 4.176, 11.794, 2.305], ["Si", 7.575, 3.582, 2.308], ["Si", 1.715, 9.049, 2.523], ["Co", 0.023, 13.027, 2.532], ["Si", 5.04, 0.801, 2.765], ["Si", 7.487, 6.17, 2.822], ["Co", 5.815, 10.332, 2.951], ["Si", 1.681, 11.564, 3.114], ["Si", 5.107, 3.408, 3.131], ["Co", 3.315, 7.54, 3.232], ["Si", 7.464, 8.875, 3.363], ["Co", 0.859, 4.805, 3.421], ["Si", 2.541, 0.677, 3.565], ["Si", 5.082, 6.069, 3.646], ["Co", 6.777, 1.955, 3.813], ["Co", 0.783, 7.32, 3.929], ["Si", 7.535, 11.461, 3.943], ["Si", 2.627, 3.316, 3.943], ["Co", 3.349, 12.719, 4.298], ["Si", 5.002, 8.716, 4.336], ["Si", 0.059, 0.497, 4.394], ["Si", 2.684, 5.748, 4.445], ["Co", 0.82, 9.817, 4.502], ["Si", 0.094, 3.101, 4.647], ["Co", 6.734, 7.242, 4.794], ["Si", 5.026, 11.246, 4.914], ["Co", 4.471, 4.395, 5.111], ["Si", 2.603, 8.566, 5.189], ["Si", 5.955, 0.332, 5.245], ["Si", -0.064, 5.573, 5.386], ["Co", 1.733, 1.822, 5.437], ["Si", 2.356, 11.096, 5.617], ["Si", 6.018, 2.842, 5.73], ["Co", 6.778, 12.446, 6.016], ["Si", -0.07, 8.297, 6.073], ["Si", 3.202, 0.144, 6.11], ["Co", 1.703, 6.751, 6.204], ["Si", -0.145, 10.774, 6.218], ["Si", 6.032, 5.602, 6.225], ["Si", 3.557, 2.798, 6.368], ["Co", 4.099, 9.714, 6.627], ["Si", 5.821, 8.137, 6.742], ["Si", 3.378, 5.275, 6.831], ["Si", 0.581, 0.542, 6.939], ["Si", 1.266, 3.034, 7.294], ["Co", 0.992, 12.148, 7.459], ["Si", 5.06, 11.877, 7.494], ["Si", 3.263, 7.695, 7.542], ["Co", 6.627, 0.649, 7.646], ["Co", -0.083, 4.91, 7.674], ["Si", 7.276, 2.882, 7.76], ["Si", 2.836, 11.082, 8.046], ["Si", 0.678, 7.038, 8.137], ["Co", 3.209, 13.366, 8.234], ["Si", 4.763, 1.967, 8.325], ["Co", 7.389, 8.535, 8.33], ["Si", 6.62, 6.341, 8.449], ["Co", 3.102, 3.569, 8.58], ["Si", -0.189, 10.595, 8.69], ["Si", 2.344, 1.301, 8.873], ["Si", 5.754, 10.008, 8.971], ["Co", 6.662, 12.192, 9.08], ["Si", 3.976, 5.703, 9.083], ["Si", 8.282, 0.759, 9.407], ["Si", 1.49, 5.03, 9.452], ["Co", 2.373, 7.217, 9.603], ["Si", 3.201, 9.269, 9.665], ["Co", 6.531, 2.189, 9.743], ["Si", 5.711, 0.019, 9.802], ["Si", 7.423, 4.336, 9.881], ["Co", 1.593, 10.838, 9.991], ["Si", 0.664, 8.665, 10.064], ["Si", 2.395, 12.937, 10.343], ["Si", 4.849, 3.646, 10.37], ["Co", 5.734, 5.796, 10.414], ["Si", 6.596, 7.956, 10.527], ["Si", -0.117, 12.253, 10.755], ["Si", 2.383, 3.016, 10.882], ["Co", 1.538, 0.884, 10.897], ["Co", 4.932, 9.448, 11.026], ["Si", 4.093, 7.283, 11.14], ["Si", 5.797, 11.572, 11.185], ["Si", 8.216, 2.33, 11.438], ["Co", 0.676, 4.444, 11.459], ["Si", 1.527, 6.583, 11.62], ["Si", 3.234, 10.897, 11.718], ["Co", 4.101, 13.014, 11.838], ["Si", 5.749, 1.643, 11.897], ["Si", 7.403, 5.929, 12.049], ["Co", -0.152, 8.084, 12.097], ["Si", 0.725, 10.217, 12.166], ["Co", 4.061, 3.113, 12.433], ["Si", 3.246, 0.963, 12.438], ["Si", 4.914, 5.248, 12.543], ["Si", 6.572, 9.538, 12.69], ["Co", 7.448, 11.657, 12.772], ["Si", 0.693, 0.289, 12.934], ["Si", 2.374, 4.568, 13.045], ["Co", 3.232, 6.707, 13.151], ["Si", 4.077, 8.859, 13.169], ["Si", 5.774, 13.126, 13.396], ["Co", 7.403, 1.753, 13.488], ["Si", -0.147, 3.892, 13.547], ["Si", 1.533, 8.176, 13.698], ["Co", 2.382, 10.313, 13.74], ["Si", 3.221, 12.455, 13.895], ["Si", 5.732, 3.23, 14.031], ["Co", 6.585, 5.361, 14.113], ["Si", 7.425, 7.504, 14.182], ["Si", 0.71, 11.781, 14.362], ["Co", 2.388, 0.393, 14.482], ["Si", 3.224, 2.54, 14.532], ["Si", 4.918, 6.828, 14.701], ["Co", 5.736, 8.971, 14.747], ["Si", 6.587, 11.106, 14.848], ["Si", 0.702, 1.864, 15.039], ["Co", 1.539, 4.001, 15.105], ["Si", 2.375, 6.14, 15.204], ["Si", 4.061, 10.432, 15.327], ["Co", 4.906, 12.565, 15.447], ["Si", 6.584, 1.176, 15.558], ["Si", -0.136, 5.47, 15.682], ["Co", 0.698, 7.608, 15.767], ["Si", 1.536, 9.75, 15.821]], "upper_crystal": {"fills_the_heights_above_A": 15.933, "vectors_A": [[8.4046, 0.0, 0.0], [-0.8405, 13.5259, 0.0], [4.2023, -4.9612, 0.3303]], "atoms_A": [["Co", 6.585, 5.365, 14.116], ["Si", 4.904, 6.827, 14.694], ["Si", 1.542, 9.752, 15.851]]}}, "run_times": ["r²SCAN relaxation of the bulk, in our DFT code (3 atoms): 9 s on 16 vCPUs (AMD EPYC).", "search for the boundary's low forms, on the learned potentials PET-MAD-XS and PET-MAD, 5 runs: 6,733 to 6,838 s each on 32 vCPUs (AMD EPYC).", "anneals by molecular dynamics, and relaxations with a learned potential, and not DFT, 3 runs (270 to 288 atoms): 371 to 410 s each on one shared H100.", "r²SCAN relaxation of a form of the boundary, in our DFT code, 24 runs (270 to 288 atoms): 12 to 17 s each on one H100.", "r²SCAN single points of the grains' perfect crystals, in our DFT code, 2 runs (3 atoms): 9 to 12 s each on one H100.", "r²SCAN single point of the bicrystal, in our DFT code, 2 runs (285 to 288 atoms): 84 to 178 s each on one H100.", "PBEsol relaxation of the bulk, in our DFT code (3 atoms): 7 s on 16 vCPUs (AMD EPYC).", "PBEsol single point of the bicrystal, in our DFT code (288 atoms): 46 s on one H100.", "PBEsol single points of the grains' perfect crystals, in our DFT code (3 atoms): 11 s on one H100.", "RPBE relaxation of the bulk, in our DFT code (3 atoms): 10 s on 16 vCPUs (AMD EPYC).", "RPBE single point of the bicrystal, in our DFT code (288 atoms): 50 s on one H100.", "RPBE single points of the grains' perfect crystals, in our DFT code (3 atoms): 13 s on one H100.", "r²SCAN transmission in our DFT code, 2 runs (415 to 416 atoms): 266 to 272 s each on one H100.", "PBEsol transmission in our DFT code (416 atoms): 167 s on one H100.", "LAK transmission in our DFT code (416 atoms): 320 s on one H100."]}